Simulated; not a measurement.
{"formula": "NaAgTc2O8", "space_group": "P-3m1", "property": "relaxed structure and formation energy", "method": {"name": "r²SCAN", "program": "dft", "known_error": "On oxides and halides in our tests, it missed measured formation enthalpies by 0.07 eV per atom and volumes by 1% on average. Its competing phases and elements may have used any of our builds. Put on one zero, their energies agreed within 0.13 meV per atom in nine of ten, but about one magnetic run in fifty ended in another state."}, "notes": ["A learned potential took the relaxation's first steps, and DFT finished it. No distortion of lower symmetry was looked for, except any that an order of spins or orbitals brings, so the crystal may be unstable against one.", "The hull is built from a list of measured and predicted phases of these elements, in the same method. Most of those were relaxed by a learned potential and then loosely by DFT, which in a few left the potential's cell as it was.", "In our tests the cohesive energies of 22 transition metals missed by 0.4 eV per atom on average, and a compound carries its elements' errors in proportion.", "The density takes Tc's mass number as 98.", "A label such as O1 counts that element's sites, in the structure's order.", "The formation energy is relative to bcc Na, fcc Ag, hcp Tc and O₂ molecules.", "Our list of phases has no other structure of this formula, so none was compared.", "Technetium has no stable isotope, so this crystal is radioactive.", "r²SCAN puts Cu's and Ag's filled d levels too high, so such a compound's gap is typically 0.8 to 1.5 eV too narrow, and can close."], "values": {"formation_energy_eV_per_atom": -1.461, "energy_above_hull_meV_per_atom": 40, "cohesive_energy_eV_per_atom": 4.73, "band_gap_eV": 2.36, "gap_is_direct": false, "least_direct_gap_eV": 2.42, "density_g_per_cm3": 3.76, "volume_Å3_per_atom": 16.72, "magnetic_order": "none", "dimensions_of_bonding": 3, "is_polar": false, "nearest_neighbours_Å": {"Tc–O": 1.7, "Ag–O": 2.38, "Na–O": 2.48}, "neighbours": {"Na": "6 O at 2.48 Å [NaO₆ octahedron, angles 77 to 103°]", "Ag": "6 O at 2.38 Å [AgO₆ octahedron, angles 80 to 100°]", "Tc": "4 O (1 at 1.70 and 3 at 1.73 Å) [TcO₄ tetrahedron]", "O1": "1 Tc at 1.70 Å", "O2": "1 Tc at 1.73 Å, 1 Ag at 2.38 Å and 1 Na at 2.48 Å"}, "shortest_distances_of_other_pairs_Å": {"Na–Ag": 3.32, "Na–Tc": 3.61}, "lowest_mixture_of_other_formulas": [{"formula": "AgTcO4", "space_group": "I4_1/a", "share_of_atoms": 0.5, "formation_energy_eV_per_atom": -1.227, "structure_is_from": "the Materials Project"}, {"formula": "NaTcO4", "space_group": "I4_1/a", "share_of_atoms": 0.5, "formation_energy_eV_per_atom": -1.777, "structure_is_by_analogy": true}], "energy_above_that_mixture_meV_per_atom": 40}, "structure": {"cell": {"a": 5.907, "c": 6.639}, "sites": [["Na", "1a", 0, 0, 0], ["Ag", "1b", 0, 0, 0.5], ["Tc", "2d", "1/3", "2/3", 0.1798], ["O", "2d", "1/3", "2/3", 0.9242], ["O", "6i", 0.1731, 0.8269, 0.2608]], "relaxed_in": "r²SCAN", "before_relaxation": {"source": "a calculated one from the Alexandria database", "space_group": "P-3m1", "cell": {"a": 6.019, "c": 6.817}, "sites": [["Na", "1a", 0, 0, 0], ["Ag", "1b", 0, 0, 0.5], ["Tc", "2d", "1/3", "2/3", 0.1853], ["O", "2d", "1/3", "2/3", 0.9322], ["O", "6i", 0.1734, 0.8266, 0.2649]]}}, "notes_on_the_results": {"notes": ["Through its 6 O, Na shares faces with 2 Ag, and corners with 6 Tc. Through its 6 O, Ag shares faces with 2 Na, and corners with 6 Tc. Through its 4 O, Tc shares corners with 3 Na and 3 Ag.", "No moments survive from a start with parallel spins.", "The band gap is indirect, from A to L. The least direct gap lies at Γ."]}, "run_times": {"relaxation_and_ground_state": ["The learned potential PET-MAD, first guess at the structure, which DFT may not use (12 atoms): 10 s on 4 vCPUs (AMD EPYC).", "r²SCAN single point, 2 runs (12 atoms): 12 s (4×4×4 k-mesh, spin-polarised) and 12 s (243 k-points) on 4 vCPUs (Intel Xeon).", "r²SCAN relaxation (12 atoms, 4×4×4 k-mesh, 6 steps): 16 s on 4 vCPUs (Intel Xeon).", "r²SCAN single point with band energies, 2 runs (12 atoms, 4×4×4 k-mesh): 10 s (bands at 32 k-points) and 23 s (bands at 59 k-points) on 4 vCPUs (Intel Xeon).", "Together these used 5.5 vCPU-minutes."]}}